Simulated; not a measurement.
{"material": "amorphous Sc₃₈Ta₃₄Zr₂₈ oxide", "family": "amorphous high-κ oxides", "design": {"base": "Ta", "second": "Zr", "second_percent": 28, "third": "Sc", "third_percent": 38, "fourth": null, "fourth_percent": 0, "nitrogen": 0}, "nominal_atomic_percent": {"O": 66.44, "Sc": 12.75, "Ta": 11.41, "Zr": 9.4}, "method": "One cell of this glass, which learned potentials quenched from the melt and DFT then relaxed. One cell's values scatter about the glass's. Springs kept the hot anions from pairing. So fast a quench leaves more disorder than a real glass has, and the composition may really crystallise or unmix. VASP then calculated the cells in r²SCAN+rVV10 at one k-point, without spin. A cell counts as relaxed if no force is over 0.15 eV/Å. A learned potential proposes how the ions follow a strain or a field, and directions in which it slides are pinned. That can leave one cell's modulus a fifth too high. The moduli are Voigt's averages, an upper bound. Neighbours are counted within 1.32 times the cation's usual distance to its three nearest anions, and their means are over the cations. The mean bond length averages each kind of bond's median. The formation energy is from the elements' crystals and molecules, whose runs had their own cutoff and k-meshes, with no correction. The electrons' responses are plain r²SCAN's. The spectrum is of independent electrons on a finer mesh, with the empty bands raised by HSE06's shift. Tauc's line is fitted where α is 30,000 to 200,000 per cm, and no gap is given where it ends well below the cells' lowest transitions. The index is at 633 nm, from ε∞ in a finite field, with that spectrum's dispersion.", "check_against_measurements": {"summary": "Against measurements on dense films and bulk glasses of oxides and oxynitrides, this method's mean error, and its root-mean-square error in a change, were: density 1% low and 5% (45 cases); Young's modulus 18% low and 21% (29 cases); index 1% high and 3% (34 cases); dielectric constant κ 3% low and 37% (76 cases); Tauc gap 13% low and 23% (31 cases, and 1 with no value). Over amorphous materials of all sorts, they were 1% high and 2% for 50 bond lengths, and 1% high and 13% for 53 coordination numbers. No formation energy or thermal conductivity was compared.", "properties": {"density": {"bar": "met", "least_change_taken_as_resolved": "12%"}, "Young's modulus": {"bar": "missed, with an error in a change of 21% (23% among films), against a bar of 11% and 64% for predicting no change", "least_change_taken_as_resolved": "26%"}, "refractive index": {"bar": "missed, with an error in a change of 4.1% among films, against a bar of 3.5% and 19% for predicting no change", "least_change_taken_as_resolved": "7%"}, "dielectric constant κ": {"bar": "missed, with an error in a change of 37% (45% among films), against a bar of 15% and 90% for predicting no change", "least_change_taken_as_resolved": "57%"}, "Tauc gap": {"bar": "missed, with an error in a change of 23%, against a bar of 9% and 39% for predicting no change", "least_change_taken_as_resolved": "26%"}, "mean bond length": {"bar": "missed, with an error in a change of 2.7% among films, against a bar of 2% and 22% for predicting no change", "least_change_taken_as_resolved": "4%"}, "mean coordination number": {"bar": "missed, with an error in a change of 13% (15% among films), against a bar of 10% and 69% for predicting no change", "least_change_taken_as_resolved": "17%"}}}, "atoms_in_the_cell": {"O": 66, "Sc": 12, "Ta": 12, "Zr": 9}, "density_g_per_cm3": 6.26, "youngs_modulus_gpa": 122.908, "mean_coordination": 6.03, "mean_bond_length_angstrom": 2.071, "formation_energy_ev_per_atom": -3.453, "bulk_modulus_gpa": 105.127, "shear_modulus_gpa": 47.086, "failures": [], "structure_from_the_learned_potential": {"cubic_cell_side_angstrom": 10.721, "positions_angstrom": {"O": [[8.756, 7.256, 0.612], [6.124, 7.904, 7.661], [3.005, 5.512, 3.344], [9.277, 10.016, 9.296], [6.129, 10.337, 6.756], [3.501, 1.663, 8.04], [0.671, 3.192, 6.328], [8.307, 7.674, 9.022], [3.728, 1.031, 2.629], [2.929, 1.472, 10.589], [6.325, 10.593, 3.35], [1.06, 9.964, 7.614], [7.949, 0.926, 8.026], [6.308, 5.216, 0.805], [5.802, 5.642, 6.2], [2.282, 7.015, 9.597], [10.683, 8.645, 1.542], [4.95, 7.049, 9.764], [8.997, 4.761, 1.989], [5.519, 2.942, 10.025], [2.062, 1.284, 4.955], [3.441, 7.14, 1.258], [4.017, 4.574, 8.225], [0.204, 10.426, 4.487], [1.352, 5.925, 7.012], [6.533, 9.302, 10.114], [10.373, 5.108, 9.47], [0.021, 7.596, 8.575], [9.285, 1.384, 5.976], [6.763, 8.524, 5.061], [0.601, 3.425, 0.426], [3.436, 9.159, 8.551], [8.544, 10.263, 1.241], [9.666, 3.711, 4.135], [3.748, 7.03, 6.847], [1.512, 8.424, 5.616], [0.278, 1.485, 8.919], [6.383, 8.037, 1.843], [6.886, 1.551, 5.142], [2.451, 9.321, 3.045], [8.866, 9.469, 6.549], [8.904, 9.212, 3.759], [4.541, 2.032, 4.762], [1.93, 9.623, 10.549], [4.257, 9.728, 0.805], [9.36, 6.581, 6.298], [5.81, 5.576, 3.558], [7.145, 3.135, 2.917], [6.188, 1.427, 1.334], [3.696, 10.182, 5.832], [6.014, 2.638, 7.383], [3.198, 4.083, 5.583], [8.86, 2.72, 0.087], [8.173, 6.502, 3.726], [1.114, 2.941, 3.154], [8.961, 3.597, 8.045], [7.667, 4.068, 5.681], [0.863, 6.122, 1.432], [1.754, 3.698, 8.909], [0.892, 0.443, 1.769], [7.032, 5.561, 8.755], [9.522, 1.359, 3.049], [3.323, 4.357, 0.234], [4.608, 3.344, 2.559], [0.239, 7.141, 3.757], [4.527, 7.693, 4.265]], "Sc": [[4.52, 5.17, 1.751], [6.884, 6.986, 10.564], [1.53, 5.255, 10.451], [6.462, 10.136, 1.218], [4.975, 8.623, 6.179], [10.148, 3.08, 2.019], [2.183, 0.23, 8.907], [10.035, 8.122, 5.297], [9.97, 0.212, 7.636], [6.963, 3.277, 0.702], [2.985, 2.954, 3.761], [4.184, 5.788, 5.049]], "Ta": [[8.019, 4.512, 3.934], [3.791, 3.096, 9.577], [7.815, 2.498, 6.919], [1.991, 4.232, 7.05], [5.395, 6.063, 7.927], [5.749, 1.746, 3.233], [10.263, 3.106, 9.601], [9.932, 10.252, 2.433], [2.708, 0.198, 1.298], [3.593, 8.272, 10.336], [6.348, 7.418, 3.58], [2.099, 10.057, 4.747]], "Zr": [[9.982, 8.486, 10.201], [4.859, 1.237, 6.526], [1.874, 7.913, 7.675], [2.073, 7.164, 2.763], [0.119, 1.955, 4.693], [7.38, 9.481, 8.355], [9.74, 6.626, 2.203], [7.699, 10.397, 5.079], [9.106, 6.022, 8.097]]}}, "structure_relaxed_by_dft": {"cubic_cell_side_angstrom": 10.676, "positions_angstrom": {"O": [[8.731, 7.247, 0.61], [6.102, 7.852, 7.651], [3.004, 5.44, 3.337], [9.274, 9.97, 9.266], [6.101, 10.297, 6.746], [3.461, 1.693, 7.981], [0.64, 3.146, 6.34], [8.295, 7.639, 8.976], [3.708, 1.041, 2.612], [2.928, 1.468, 10.536], [6.284, 10.53, 3.338], [1.086, 9.934, 7.514], [7.923, 0.918, 8.018], [6.297, 5.213, 0.81], [5.804, 5.618, 6.169], [2.216, 7.018, 9.582], [10.668, 8.592, 1.558], [4.9, 6.964, 9.732], [8.924, 4.746, 1.976], [5.511, 2.933, 9.983], [2.056, 1.299, 4.938], [3.412, 7.115, 1.27], [3.98, 4.544, 8.178], [0.201, 10.374, 4.464], [1.312, 5.881, 6.966], [6.477, 9.227, 10.065], [10.339, 5.115, 9.464], [0.01, 7.584, 8.442], [9.214, 1.366, 5.942], [6.717, 8.478, 5.069], [0.606, 3.415, 0.447], [3.443, 9.118, 8.502], [8.502, 10.189, 1.216], [9.644, 3.719, 4.108], [3.734, 6.972, 6.828], [1.556, 8.36, 5.553], [0.307, 1.466, 8.881], [6.34, 7.999, 1.816], [6.825, 1.541, 5.126], [2.439, 9.315, 3.004], [8.833, 9.42, 6.537], [8.852, 9.16, 3.753], [4.513, 2.077, 4.717], [1.902, 9.591, 10.486], [4.223, 9.688, 0.8], [9.273, 6.523, 6.225], [5.811, 5.548, 3.552], [7.124, 3.117, 2.928], [6.181, 1.418, 1.32], [3.697, 10.153, 5.805], [5.981, 2.637, 7.35], [3.181, 4.057, 5.57], [8.837, 2.697, 0.097], [8.142, 6.512, 3.705], [1.104, 2.915, 3.127], [8.936, 3.603, 8.024], [7.662, 4.038, 5.659], [0.872, 6.075, 1.479], [1.725, 3.677, 8.896], [0.851, 0.462, 1.743], [7.017, 5.521, 8.747], [9.444, 1.344, 3.053], [3.315, 4.355, 0.226], [4.61, 3.345, 2.503], [0.242, 7.097, 3.768], [4.47, 7.65, 4.242]], "Sc": [[4.501, 5.176, 1.722], [6.873, 6.966, 10.517], [1.523, 5.245, 10.447], [6.422, 10.089, 1.197], [4.949, 8.584, 6.181], [10.086, 3.063, 2.013], [2.177, 0.25, 8.844], [9.992, 8.07, 5.296], [9.948, 0.211, 7.601], [6.942, 3.278, 0.709], [2.973, 3.009, 3.705], [4.186, 5.739, 5.045]], "Ta": [[7.978, 4.528, 3.912], [3.774, 3.074, 9.544], [7.786, 2.492, 6.901], [1.977, 4.196, 7.036], [5.384, 6.015, 7.91], [5.73, 1.739, 3.218], [10.242, 3.099, 9.562], [9.877, 10.207, 2.421], [2.675, 0.191, 1.296], [3.583, 8.23, 10.288], [6.314, 7.402, 3.564], [2.097, 10.036, 4.723]], "Zr": [[9.999, 8.435, 10.15], [4.823, 1.245, 6.47], [1.875, 7.87, 7.614], [2.079, 7.141, 2.814], [0.111, 1.961, 4.68], [7.368, 9.437, 8.321], [9.706, 6.608, 2.201], [7.66, 10.35, 5.061], [9.082, 5.978, 8.045]]}}, "run_times": ["melt and quench on the learned potential PET-MAD-S 1.6 (with VASP's single points, to correct its pressure), 6 runs (98 to 101 atoms): 6,114 to 7,599 s each on 4 vCPUs (AMD EPYC).", "r²SCAN+rVV10 relaxation in VASP, 6 runs (98 to 101 atoms): 369 to 1,261 s each on 16 vCPUs (AMD EPYC).", "r²SCAN response to a field in VASP, 4 runs (98 to 101 atoms): 1,568 to 2,919 s each on 16 vCPUs (AMD EPYC, Intel Xeon).", "r²SCAN+rVV10 force constants in VASP, 4 runs (98 to 101 atoms): 530 to 969 s each on 16 vCPUs (AMD EPYC).", "r²SCAN+rVV10 elastic constants in VASP, 6 runs (98 to 101 atoms): 953 to 1,431 s each on 16 vCPUs (AMD EPYC).", "HSE06 levels in VASP, 4 runs (98 to 101 atoms): 218 to 714 s each on 16 vCPUs (AMD EPYC).", "r²SCAN optical spectrum in VASP, 4 runs (98 to 101 atoms): 467 to 1,326 s each on 16 vCPUs (AMD EPYC)."]}